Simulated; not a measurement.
{"what": "the F 1s, Ti 2p and N 1s XPS lines at a defect", "defect": "F in place of N", "place": "in the electrode's outer plane at interface 1", "stack": "monoclinic HfO₂(010) between TiN(001) electrodes", "series": ["XPS lines: The electrode's outermost N site at interface 1, in a stack of monoclinic HfO₂(010) between TiN(001) electrodes, by what takes it"], "model": "The clean cell has 288 atoms and an area of 107 Å², with sides of 10.6 and 10.7 Å. It repeats the electrode and the oxide with no vacuum, so it's a shorted capacitor with two interfaces, whose outer planes of metal are 21.5 Å apart. The electrode is 5 atomic planes of rock-salt TiN(001). It's strained by +2.5% and −3.0% in the plane, to fit the oxide, which has r²SCAN's lattice. The oxide has its exact formula, with no further oxygen for the electrode. From interface 1 to 2, its planes of 8 cations have 12, 12, 16, 16, 16, 16, 13 and 11 O atoms before, between and after them. The electrode has drawn O outwards, so that the oxide's outer layers are rebuilt and have O vacancies of their own. The learned potential PET-MAD annealed its faces from 2200 K, with springs that kept the electrode whole and the layers from mixing. r²SCAN took the lowest of 3 such stacks, tried 14 local disturbances on it (none of the last round lowered it by over 0.06 eV), and relaxed its atoms and period. It is one model, and a real interface has many structures. ", "method": "XPS binding energies by ΔSCF in VASP 6.6.1, with plane waves to 420 eV and PAW potentials, in the meta-GGA r²SCAN, the meta-GGA LAK and the GGA PBEsol, each self-consistent. A binding energy is the total energy with one core electron taken from one atom, less the ground state's, with the atoms held. The valence electrons relax about the hole. The hole is spherical and has no spin, and the other core electrons are frozen, so there are no multiplets, spin–orbit splittings, satellites or widths. The structures were relaxed beforehand in our DFT code's r²SCAN. The runs have the one k-point (¼, ¼, 0), 0.2 eV of Gaussian smearing and no spin. The electron goes to the Fermi level, so the cell stays neutral. The hole's periodic images are removed by this study's own model of a Gaussian charge between grounded plates, with the oxide's calculated optical permittivity. The metal's electrons screen the hole, partly on its own atom, whose gain is counted in the bands within about 1 eV of the Fermi level. Holes are made only in the metal and within about 5.5 Å of it, since in so small a cell a further one and its images can pull the oxide's conduction band down to the Fermi level. The defect has the lowest form that a search found near its site, from starts that were built by rule or proposed by learned potentials. It's named as it was built, and its bonds show what it became. Only a few of the added and near atoms have a hole. Most near ones were picked for a bond to an added atom or for the largest change of their potential in our DFT code, so they aren't typical. The Fermi level sets its charge. Its own images are removed by that model too, with the static permittivity and a charge that is fitted to the far atoms' levels. The PAW files are F, Hf_sv_GW, N, O and Ti_sv. Where mixing didn't settle, a run went on by direct minimisation, and any error from FEXCP is that first try's.", "known_errors": "Against measurements, this study's HSE06 values (r²SCAN's at metals) were off on average by 0.32 eV (28.4%) in 55 shifts of atoms at interfaces or defects (with the right sign in 50 of the 51 of 0.3 eV or more), 0.33 eV (12.1%) in 16 shifts between layers (with the right sign in 16 of the 16 of 0.3 eV or more) and 0.42 eV (42% of a typical shift of 1 eV) in 38 lines counted from another element's or from a metal's Fermi level. Our marks are 25% with nine right signs in ten for each of the first two groups, and 0.5 eV for the third. By those, the first misses. Without GeO₂'s values, whose miss led us to change Ge's PAW file, the first group was 0.29 eV (26.6%) off, and the first misses. 49 more measured values have no calculated one. A measured peak's assignment to a bonding is itself often inferred, and some were measured on another shell, as Ga's and Ge's 3d. As a test of the frozen core, HSE06's shifts between gas molecules were set against all-electron ΔSCF in PySCF: F 1s was, on average over 9 shifts, 0.05 eV (3%) off, mostly too large; Ti 2p was, in one shift, 0.29 eV (7%) too large; N 1s was, on average over 5 shifts, 0.07 eV (2%) off. The oxide's binding energies include this model's interface dipole, and are probably too high: against 18 measurements, such stacks' barriers for electrons in our DFT code's HSE06 were 0.8 eV off on average (25%) with oxidised interfaces and 1.3 eV (42%) with stoichiometric ones, mostly too low. In r²SCAN, in two stacks on Ru, a 4 × 4 mesh of k-points lowered the metal's line by 0.12 to 0.13 eV, which can be most of a metal atom's shift, and six of the oxide's by up to 0.06 eV (6% of a shift of 1 eV). In four stacks, twice the area moved eight of the oxide's lines by −0.07 to +0.12 eV. It raised most those whose hole draws part of an electron into the oxide, as happens where the barrier is low. ", "notes": ["The electrode has drawn O outwards, so that the oxide's outer layers are rebuilt and have O vacancies of their own. "], "conventions": "A shift is positive where the binding energy is higher, and counts from a layer's mean line in the clean stack: Ti 2p and N 1s from that of the electrode. A mean line is that of the layer's regular inner atoms, with their mean initial state and the mean screening of up to three of them. In the oxide they are those 3 to 5.5 Å from the metal, which screens them more than it would a thick film, and so unevenly that this zero is uncertain by a few tenths of an eV. A shift's initial-state part is that of the core's Kohn–Sham level in the ground state, and its final-state part is the rest, which comes from how the hole is screened. Each binding energy is calculated as a difference from the same line in a gas, and put on an absolute scale by the measured F 1s at 694.23 eV in HF (as given in Huang, J. Chem. Theory Comput., 20, 7990, 2024), Ti 2p₃/₂ at 465.4 eV in TiCl₄ (as given in Kahk, Faraday Discuss., 236, 364, 2022) and N 1s at 405.56 eV in NH₃ (as given in Huang, J. Chem. Theory Comput., 20, 7990, 2024). A shift uses no measured value. Bader charges are our DFT code's, in r²SCAN, without the hole. Atoms keep their numbers in the clean stack. A depth counts from the plane that divides two layers, which an interface's own atoms can lie on either side of. Added atoms follow the last. A change is an atom's binding energy with the defect, less its own in the clean stack. Places in Å count from the defect's centre, with z across the layers.", "mean_lines_of_the_clean_stack": [{"line": "Ti 2p", "layer": "electrode", "inner_atoms": 12, "of_which_a_hole_counts_in_the_mean": 1, "shift_eV": "the zero", "Ti 2p₃/₂ binding energy from the Fermi level, eV": {"r²SCAN": 455.09, "LAK": 454.97, "PBEsol": 455.52}, "standard_deviation_of_their_initial_state_shifts_in_PBEsol_eV": 0.02}, {"line": "N 1s", "layer": "electrode", "inner_atoms": 12, "of_which_a_hole_counts_in_the_mean": 1, "shift_eV": "the zero", "N 1s binding energy from the Fermi level, eV": {"r²SCAN": 397.03, "LAK": 396.97, "PBEsol": 397.26}, "standard_deviation_of_their_initial_state_shifts_in_PBEsol_eV": 0.03}], "the_same_atoms_in_the_clean_stack": [{"atom": "Ti103", "place": "in the electrode's outer plane at interface 1", "bonds_angstrom": {"N73": 2.022, "N109": 2.036, "N97": 2.068, "N99": 2.121, "N100": 2.236, "O143": 2.35}, "bader_charge": 1.82, "Ti 2p shift, eV": {"r²SCAN": -0.06, "LAK": -0.07, "PBEsol": -0.05}, "parts_of_PBEsol's_shift_eV": {"initial_state": 0.0, "final_state": -0.05}, "Ti 2p₃/₂ binding energy from the Fermi level, eV": {"r²SCAN": 455.03, "LAK": 454.89, "PBEsol": 455.47}}, {"atom": "N99", "place": "in the electrode's outer plane at interface 1", "bonds_angstrom": {"Ti103": 2.121, "Ti84": 2.16, "Hf131": 2.17, "Ti111": 2.171, "Ti110": 2.198, "Ti120": 2.228}, "bader_charge": -1.86, "N 1s shift, eV": {"r²SCAN": 0.15, "LAK": 0.17, "PBEsol": 0.13}, "parts_of_PBEsol's_shift_eV": {"initial_state": 0.05, "final_state": 0.08}, "N 1s binding energy from the Fermi level, eV": {"r²SCAN": 397.19, "LAK": 397.14, "PBEsol": 397.39}}], "with_the_defect": [{"place": "in the electrode's outer plane at interface 1", "new_bonds_angstrom": {"Ti94–F289": 2.32, "Ti103–F289": 2.26, "Ti113–F289": 2.34, "Ti114–F289": 2.34, "Ti120–F289": 2.28}, "atoms_with_a_hole": [{"atom": "F289", "which": "added", "place": "in the electrode's outer plane at interface 1", "bonds_angstrom": {"Ti103": 2.265, "Ti120": 2.282, "Ti94": 2.316, "Ti114": 2.336, "Ti113": 2.339}, "bader_charge": -0.87, "F 1s binding energy from the Fermi level, eV": {"r²SCAN": 686.24, "LAK": 686.43, "PBEsol": 685.96}}, {"atom": "Ti103", "which": "bonded to the added F", "place": "in the electrode's outer plane at interface 1", "bonds_angstrom": {"N100": 2.002, "N73": 2.042, "N97": 2.084, "N99": 2.087, "F289": 2.265, "O143": 2.293}, "bader_charge": 1.76, "Ti 2p shift, eV": {"r²SCAN": -0.25, "LAK": -0.28, "PBEsol": -0.2}, "parts_of_PBEsol's_shift_eV": {"initial_state": -0.11, "final_state": -0.09}, "Ti 2p₃/₂ binding energy from the Fermi level, eV": {"r²SCAN": 454.85, "LAK": 454.69, "PBEsol": 455.32}, "change_eV": {"r²SCAN": -0.18, "LAK": -0.21, "PBEsol": -0.15}, "parts_of_PBEsol's_change_eV": {"initial_state": -0.11, "final_state": -0.04}}, {"atom": "N99", "which": "3.0 Å from the defect's centre", "place": "in the electrode's outer plane at interface 1", "bonds_angstrom": {"Ti103": 2.087, "Ti84": 2.161, "Hf131": 2.161, "Ti120": 2.179, "Ti110": 2.199, "Ti111": 2.214}, "bader_charge": -1.88, "N 1s shift, eV": {"r²SCAN": 0.35, "LAK": 0.37, "PBEsol": 0.32}, "parts_of_PBEsol's_shift_eV": {"initial_state": 0.17, "final_state": 0.15}, "N 1s binding energy from the Fermi level, eV": {"r²SCAN": 397.38, "LAK": 397.34, "PBEsol": 397.58}, "change_eV": {"r²SCAN": 0.2, "LAK": 0.2, "PBEsol": 0.19}, "parts_of_PBEsol's_change_eV": {"initial_state": 0.12, "final_state": 0.07}}], "near_atoms_angstrom": {"F289": [0.0, 0.0, 0.0], "Ti103": [-0.36, -2.23, -0.14], "Ti120": [2.26, -0.31, -0.09], "Ti94": [-0.02, 0.06, -2.32], "Ti114": [-2.27, 0.53, -0.12], "Ti113": [0.26, 2.32, 0.1], "O128": [-2.08, 0.29, 1.89], "N108": [2.3, 1.71, -0.07], "N97": [-2.36, -1.66, 0.0], "N99": [1.71, -2.42, 0.04], "N90": [2.03, -0.37, -2.15], "N73": [-0.33, -2.05, -2.17], "N81": [0.28, 2.12, -2.12], "N82": [-2.07, 0.45, -2.18], "O143": [-0.36, -2.16, 2.16], "N102": [-1.79, 2.53, -0.03], "O123": [-0.08, 2.31, 2.09]}, "PBEsol's initial-state changes of the near atoms' lines, with no hole, eV": {"Ti103 2p": -0.11, "Ti120 2p": -0.11, "Ti94 2p": 0.06, "Ti114 2p": -0.1, "Ti113 2p": -0.1, "O128 1s": 0.16, "N108 1s": -0.09, "N97 1s": -0.02, "N99 1s": 0.12, "N90 1s": 0.07, "N73 1s": 0.04, "N81 1s": 0.11, "N82 1s": 0.11, "O143 1s": 0.13, "N102 1s": 0.04, "O123 1s": 0.12}}], "agreement_of_the_functionals_on_the_changes": {"margin": 0.1, "all methods": {"on_each_atom's_sign": {"agree": 2, "disagree": 0}, "on_each_pair's_order": {"agree": 1, "disagree": 0}}, "LAK against r²SCAN": {"on_each_atom's_sign": {"agree": 2, "disagree": 0}, "on_each_pair's_order": {"agree": 1, "disagree": 0}, "mean_difference": -0.015, "mean_absolute_difference_as_percent_of_the_mean_size": 7.9, "mean_absolute_difference_in_changes_between_atoms_as_percent_of_their_mean_size": 7.9}, "PBEsol against r²SCAN": {"on_each_atom's_sign": {"agree": 2, "disagree": 0}, "on_each_pair's_order": {"agree": 1, "disagree": 0}, "mean_difference": 0.01, "mean_absolute_difference_as_percent_of_the_mean_size": 10.5, "mean_absolute_difference_in_changes_between_atoms_as_percent_of_their_mean_size": 10.5}}, "median minutes for one hole on 32 CPUs, with each functional starting from the last one's orbitals": {"PBEsol": 14.9, "r²SCAN": 10.4, "LAK": 13.3}, "run_times": ["single points of the ground state in VASP, in PBEsol, then r²SCAN, then LAK, 2 runs (288 atoms): 2,133 to 6,211 s each on 32 vCPUs (AMD EPYC).", "single points with a core hole in VASP, in PBEsol, then r²SCAN, then LAK, 7 runs (288 atoms): 1,956 to 4,072 s each on 32 vCPUs (AMD EPYC, Intel Xeon)."]}